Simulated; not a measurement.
{"formula": "Ba8PdGa2", "space_group": "C2/m", "property": "Bader charges", "method": {"name": "r²SCAN, with Bader's analysis of the density", "program": "our DFT code", "known_error": "In our tests on over 100 crystals, our DFT code's and VASP's mean charges of an element differed by 0.01 e in the median, and by about 0.3 e at most, in perchlorates, where our DFT code's match a calculation with all the electrons."}, "notes": ["Sites are numbered by element in the order of the structure's list, and are given only where an element's atoms differ by 0.05 e or more.", "A Bader charge is not an oxidation state: in a salt it's usually smaller, and in an alloy it also counts how the atoms share the space.", "Our own script averages the atoms' charges, and gives any maximum of the density on a bond between two like atoms of a non-metal or metalloid to those atoms.", "Electrons between the atoms, as in an electride, count as an atom's unless the density has a maximum there."], "caution": "The crystal's structure or ground state is in some doubt; see the notes after the results.", "structure": {"cell": {"a": 21.448, "b": 5.648, "c": 7.963, "beta": 103.29}, "sites": [["Ba", "4i", 0.0923, 0, 0.4197], ["Ba", "4i", 0.1616, 0, 0.9617], ["Ba", "4i", 0.2844, 0, 0.6821], ["Ba", "4i", 0.4607, 0, 0.1916], ["Pd", "2a", 0, 0, 0], ["Ga", "4i", 0.3105, 0, 0.2769]], "relaxed_in": "r²SCAN", "starting_structure": "a calculated one from the Alexandria database"}, "values": {"mean_charges_e": {"Ba": 0.78, "Pd": -2.09, "Ga": -2.08}, "charges_of_unlike_sites_e": {"Ba1": 0.75, "Ba2": 0.89, "Ba3": 0.77, "Ba4": 0.71}, "mean_basin_volumes_Å3": {"Ba": 39.1, "Pd": 51.9, "Ga": 52.5}}, "ground_state": {"method": "r²SCAN", "program": "our DFT code", "energy_above_hull_meV_per_atom": 43, "magnetic_order": "antiferromagnetic"}, "notes_on_the_results": {"notes": ["The remaining notes are on the crystal's structure and ground state.", "Only some starts reach its moments, and DFT often gives such a metal moments that the real one lacks, so this one's may not be real."]}, "run_times": {"this_property": ["Our DFT code, r²SCAN single point with Bader charges, 2 runs (22 atoms, 120 k-points, spin-polarised): 9.0 to 28 min each on 16 vCPUs."]}}